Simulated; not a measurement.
{"formula": "Ag2WO4", "space_group": "Pnnm", "property": "a first look at the phonon spectrum and its stability", "method": {"name": "harmonic phonons in a learned potential, starting from the crystal as relaxed in r²SCAN", "program": "the learned potential PET-MAD", "settings": {"potential": "PET-MAD"}, "run_in": "PET-MAD", "by_quantity": ["standard entropy: PET-MAD, harmonic, on a structure that the potential relaxed and DFT didn't, at 298 K", "heat capacity: PET-MAD, harmonic, at constant volume, on a structure that the potential relaxed and DFT didn't, at 298 K", "highest phonon at Γ without LO–TO splitting: PET-MAD, harmonic, on a structure that the potential relaxed and DFT didn't"], "in_general": "The potential, and not DFT, relaxes the crystal. Force constants come from moving each atom in a supercell. A potential has no electric fields or spins, so the LO–TO splitting is missing. In PET-MAD, 14 of 217 non-magnetic crystals known at room temperature have imaginary modes, and nine in ten of the stable ones' entropies lie within 8% of measured ones (CRC Handbook; Robie and Hemingway, 1995). The potential gives the forces, and no DFT is run. Our own scripts relax the crystal, and find the force constants and frequencies at the calculated wavevectors. phonopy interpolates, and the scripts sum over its modes."}, "notes": ["Harmonic phonons in the learned potential PET-MAD, which learned r²SCAN, from moving each atom in a supercell at least 12 Å across. The potential itself relaxed the crystal, to 13.66 Å³ per atom, and every value here is for that structure, which DFT didn't relax. The potential has no electric fields, so a polar insulator's LO–TO splitting is missing, and the top of its spectrum may be too low.", "Dispersion: the lowest and highest modes' frequencies in cm⁻¹ along three lines from Γ, in the reciprocal axes of the conventional cell, up to the wave that doubles the primitive cell. A point with * is interpolated."], "caution": "Some of these results are doubtful; see the notes after them.", "structure": {"cell": {"a": 6.169, "b": 10.136, "c": 12.125}, "sites": [["Ag", "2a", 0, 0, 0], ["Ag", "2c", 0, 0.5, 0], ["Ag", "4e", 0, 0, 0.2818], ["Ag", "8h", 0.0117, 0.2456, 0.1491], ["W", "4f", 0, 0.5, 0.3558], ["W", "4g", 0.4858, 0.7262, 0], ["O", "4g", 0.2961, 0.3896, 0], ["O", "4g", 0.3391, 0.916, 0], ["O", "8h", 0.1655, 0.6535, 0.3896], ["O", "8h", 0.1823, 0.1748, 0.3867], ["O", "8h", 0.1857, 0.4228, 0.2637]], "relaxed_in": "r²SCAN", "starting_structure": "a calculated one from the Materials Project"}, "values": {"has_no_imaginary_phonon_by_a_learned_potential": true, "lowest_optical_phonon_at_Γ_(negative_if_imaginary)_by_a_learned_potential_in_cm⁻¹": 15, "highest_phonon_at_Γ_without_the_LO_shift_by_a_learned_potential_in_cm⁻¹": 875, "lowest_phonon_among_the_waves_that_double_the_cell_(negative_if_imaginary)_by_a_learned_potential_in_cm⁻¹": 5, "most_imaginary_phonon_(negative_or_0_if_there_is_none)_by_a_learned_potential_in_cm⁻¹": 0, "top_of_the_phonon_spectrum_by_a_learned_potential_in_cm⁻¹": 882, "mean_phonon_frequency_by_a_learned_potential_in_cm⁻¹": 295, "ratio_of_the_lowest_phonon_gap's_upper_edge_to_its_lower_(1_if_there_is_no_gap)_by_a_learned_potential": 1.09, "zero-point_energy_by_a_learned_potential_in_meV_per_atom": 54.8, "vibrational_entropy_at_298_K_by_a_learned_potential_in_J/(K·mol_of_atoms)": 30.2, "harmonic_heat_capacity_at_298_K_by_a_learned_potential_in_J/(K·mol_of_atoms)": 20.2}, "notes_on_the_results": {"notes": ["Stability: no mode is imaginary at the wavevectors that were calculated. Between them the interpolation dips to 17i cm⁻¹ in a few modes, which is probably its own error. But the mode of 5 cm⁻¹ at q = (1/2, 0, 1/2) is within the calculation's noise of zero, and so might be imaginary. Here q is in the reciprocal axes of the conventional cell.", "At Γ the optical modes are at 15, 15, 21, 26, 33, 34, 38, 39, 40, 41, 41, 42, 43, 45, 45, 48, 49, 50, 50, 51, 52, 53, 53, 53, 54, 54, 56, 57, 59, 61, 62, 63, 65, 65, 69, 74, 75, 77, 82, 82, 84, 85, 87, 97, 98, 104, 107, 108, 110, 112, 113, 115, 116, 117, 123, 125, 128, 128, 135, 149, 152, 154, 156, 159, 163, 163, 164, 167, 168, 183, 184, 186, 186, 187, 193, 199, 203, 204, 205, 206 (×2), 207, 207, 219, 223, 225, 227, 248, 256, 260, 263, 276, 283, 287, 292, 301, 306, 313, 320, 325, 326, 326, 331, 335, 337, 337, 343, 343, 348, 351, 356, 357, 358, 373, 373, 377, 384, 384, 385, 389, 391, 396, 402, 414, 420, 421, 425, 457, 457, 458, 461, 483, 484, 545, 547, 550, 561, 586, 589, 626, 635, 657, 658, 666, 686, 732, 738, 739, 765, 768, 770, 770, 780, 781, 794, 797, 798, 850, 851, 856, 859, 868, 870, 871 and 875 cm⁻¹. The whole spectrum's top is 882 cm⁻¹.", "On the zone's boundary, where a wave doubles the cell, the lowest mode at each point is 5 cm⁻¹ at q = (1/2, 0, 1/2), 10 cm⁻¹ at q = (1/2, 0, 0), 12 cm⁻¹ at q = (0, 0, 1/2), 13 cm⁻¹ at q = (1/2, 1/2, 0), 14 cm⁻¹ at q = (0, 1/2, 0), 14 cm⁻¹ at q = (1/2, 1/2, 1/2) and 19 cm⁻¹ at q = (0, 1/2, 1/2). The softest has 64% of its kinetic energy on Ag, 23% on W and 13% on O.", "Branches, with each element's share of their kinetic energy: 90 from 0 to 227 cm⁻¹ (52% Ag, 25% O, 22% W); 40 from 248 to 440 cm⁻¹ (93% O); 4 from 456 to 463 cm⁻¹ (99% O); 2 from 483 to 486 cm⁻¹ (99% O); 4 from 535 to 569 cm⁻¹ (96% O); 2 from 586 to 589 cm⁻¹ (94% O); 2 from 622 to 635 cm⁻¹ (95% O); 4 from 656 to 686 cm⁻¹ (96% O); 12 from 729 to 832 cm⁻¹ (91% O); 8 from 850 to 882 cm⁻¹ (97% O). The widest gap between them spans 49 cm⁻¹. The lowest gap runs from 227 to 248 cm⁻¹, and the frequency of its upper edge is 1.09 times that of its lower edge.", "The mean frequency is 295 cm⁻¹. By element it is 83 for Ag, 178 for W and 430 for O. At 298 K the root-mean-square displacement along one axis, averaged over all directions, is 0.243 Å for Ag, 0.202 Å for W and 0.234 Å for O. No displacement here counts as a value, and each may be far off, since they rest on the longest waves, which the interpolation makes too soft.", "The zero-point energy is 54.8 meV per atom, and the vibrational free energy, with it, is 3 meV per atom at 298 K, −118 at 600 K and −334 at 1000 K. At 298 K the entropy is 30.2 and the heat capacity at constant volume 20.2 J/(K·mol of atoms), which is 81% of 3R. These leave out anharmonicity, thermal expansion and any part of the electrons or spins.", "Along (ζ, 0, 0), ζ = 0: 0 (×3), 15, 15, 21, 26, 33, 34, 38, 39, 40, 41, 41, 42, 43, 45, …, 859, 868, 870, 871, 875; ζ = 1/4*: 7i, 2i, 8, 12, 22, 22, 26, 28, 37, 40, 41 (×2), 42, 42, 44, 45, …, 860, 863, 863, 878, 881; ζ = 1/2: 10 (×2), 12 (×2), 24 (×2), 33 (×2), 41 (×4), 45 (×2), 47 (×2), 48 (×2), 49 (×2), 49 (×2), 52 (×2), 53 (×2), 59 (×2), 60 (×2), 63 (×2), …, 832 (×2), 855 (×2), 857 (×2), 861 (×2), 880 (×2).", "Along (0, ζ, 0), ζ = 0: as above; ζ = 1/4*: 9, 11, 14, 16, 23, 28, 28, 33, 33, 35, 38, 39, 40, 41, 41, …, 860, 862, 867, 875, 879; ζ = 1/2: 14 (×2), 21 (×2), 23 (×2), 32 (×2), 34 (×2), 38 (×2), 41 (×2), 41 (×2), 45 (×2), 46 (×2), 48 (×2), 49 (×2), 55 (×2), 56 (×2), 60 (×2), …, 795 (×2), 853 (×2), 856 (×2), 864 (×2), 878 (×2).", "Along (0, 0, ζ), ζ = 0: as above; ζ = 1/4*: 7, 8, 14, 17, 18, 20, 29, 30, 35, 37, 37, 40, 41, 42, 43, …, 860, 868, 870, 870, 872; ζ = 1/2: 12 (×2), 15 (×2), 23 (×2), 33 (×2), 34 (×2), 36 (×2), 40 (×2), 43 (×2), 44 (×2), 47 (×2), 51 (×2), 52 (×4), 55 (×2), 56 (×2), 58 (×2), …, 796 (×2), 853 (×2), 857 (×2), 869 (×2), 870 (×2)."], "on_the_method": {"caveats": ["The mode of 5 cm⁻¹ at q = (1/2, 0, 1/2) is within the calculation's noise of zero, and so might be imaginary.", "Stability: no mode is imaginary at the wavevectors that were calculated. Between them the interpolation dips to 17i cm⁻¹ in a few modes, which is probably its own error. But the mode of 5 cm⁻¹ at q = (1/2, 0, 1/2) is within the calculation's noise of zero, and so might be imaginary."]}}, "run_times": {"this_calculation": ["The learned potential PET-MAD, relaxation, and finite-displacement phonons in a supercell (448 atoms, 336 displacements): 2.5 min on 16 vCPUs (AMD EPYC).", "phonopy, phonon spectrum and thermal properties from given force constants (56 atoms): 5 s on 4 vCPUs (Intel Xeon).", "phonopy, phonon dispersion from given force constants (56 atoms): 2 s on 4 vCPUs (Intel Xeon).", "Together these used 41 vCPU-minutes."]}}